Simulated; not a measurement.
{"formula": "Hf3In", "space_group": "Pm-3m", "property": "optical response and colour of a metal", "method": {"name": "r²SCAN", "program": "dft", "known_error": "In our tests on 21 metals, its reflectance near 633 nm missed the measured one by 4 percentage points in the median, but by 19 to 28 in copper, TiN and AuAl₂, and in an earlier test by 38 in VN."}, "notes": ["The spectrum is that of independent particles, without local fields or spin–orbit coupling. The free electrons' damping isn't calculated, but taken as 0.1 eV. The transitions between bands are smeared by 0.1 eV, and their lifetimes, which would smooth peaks and dips, are left out.", "A reflectance is a flat surface's at normal incidence, and the colour is that of its mirror reflection in daylight. They and ε are means over polarisations. The film is free-standing and has that mean ε, and the sunlight is AM1.5G. The sphere is far smaller than the wavelength, and a value for a range is a mean over photon energy. The dip is the lowest clear local minimum from 390 to 750 nm, and its place is only rough.", "The lowest plasmon is taken as the first energy at which ε₁ rises through zero with an ε₂ under 2, or under 5 if that zero is sharp. The strongest peak of energy loss can lie far higher. Over 8 eV ε₁ often grazes zero, so the plasmon can be many eV wide, and another zero could have counted. Its energy hasn't been tested against measurement."], "structure": {"cell": {"a": 4.413}, "sites": [["Hf", "3c", 0, 0.5, 0.5], ["In", "1a", 0, 0, 0]], "relaxed_in": "r²SCAN", "starting_structure": "a calculated one from the Alexandria database"}, "values": {"unscreened_plasma_energy_of_free_electrons_eV": 3.6, "lowest_plasmon_eV": 14.52, "interband_onset_eV": null, "reflectance_percent": {"450 nm": 53, "550 nm": 57, "633 nm": 66, "650 nm": 67}, "permittivity_at_633_nm": {"ε1": -10, "ε2": 23}, "dip_in_reflectance": {"wavelength_nm": 740, "reflectance_percent": 59}, "interband_ε2": {"0.5 eV": 54, "0.75 eV": 55, "1 eV": 58, "1.25 eV": 42, "1.5 eV": 32, "2 eV": 21, "3 eV": 13, "5 eV": 7.7}, "plasmonic_quality_−ε1/ε2_at_633_nm": 0.46, "colour_CIELAB": {"L*": 81, "a*": 4, "b*": 5, "C*": 6}, "sunlight_absorbed_by_an_opaque_piece_percent": 38, "daylight_through_a_10_nm_film_percent": 24, "absorption_of_a_small_sphere_in_water_um2_per_um3": {"400 to 700 nm": 16, "700 to 1350 nm": 3.9}, "mean_interband_ε2_from_800_to_2500_nm": 48}, "ground_state": {"method": "r²SCAN", "program": "dft", "energy_above_hull_meV_per_atom": 0, "magnetic_order": "none"}, "notes_on_the_results": {"notes": ["The mean ε₁ first rises through zero at 0.46 eV, but with an ε₂ of 65 that is too damped to count as a plasmon. The lowest zero that is sharp, or has little loss, is the plasmon at 14.52 eV.", "Up to 8 eV, the mean ε₂ of the transitions between bands has local peaks of 56 at 0.9 eV and 9.7 at 7.3 eV. It is already over 1 at 0.3 eV, the lowest energy that is looked at, so no onset is given. A clear window, in which it stays under 1 just above the plasmon, is looked for only where the plasmon lies under 5 eV.", "The absorption of a small sphere of it in water has no strong, clear peak between 0.5 and 5 eV, but rises to 69 μm² per μm³ by 5 eV. The sphere's plasmon needs ε₁ near −3.5 and a small ε₂."]}, "run_times": {"this_property": ["r²SCAN single point with independent-particle optics (4 atoms, 686 k-points, 41 empty bands, k·p interpolation between the k-points): 2.0 min on 4 vCPUs (AMD EPYC)."]}}